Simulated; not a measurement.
{"formula": "FrCuPaSe3", "space_group": "Cmcm", "property": "band gap", "method": {"name": "HSE06, without phonons or spin–orbit coupling", "program": "dft", "known_error": "We have no test on such magnets, and in our tests on four magnetic dioxides of actinides HSE06 missed the measured gap by 0.3 eV on average."}, "notes": ["Whether the gap is direct is judged in the zone of the magnetic cell, which is twice as large as the crystal's primitive cell and folds its bands.", "Spin–orbit coupling, which is left out, splits a partly filled f shell, and may change this gap markedly.", "The remaining notes are on the crystal's structure and ground state.", "Nearly all the compounds of Fr from which the hull is built are copies of like elements' compounds, so a missing competing phase is likelier than usual.", "Few compounds of Pa have been made, so a missing competing phase is likelier than usual.", "A partly filled 5f shell has several states in r²SCAN, and a calculation can end in one that is up to 0.1 eV per atom above the lowest, with another gap and another ranking of the magnetic orders.", "r²SCAN puts the filled 5f levels of protactinium too high and the empty ones too low, so the real gap may be much wider than r²SCAN's.", "r²SCAN+rVV10 can choose the wrong magnetic order, or give one to a crystal that really has none."], "caution": "The crystal's structure or ground state is in some doubt; see the notes after the results.", "values": {"band_gap_eV": 2.28, "gap_type": "indirect, but nearly direct", "least_direct_gap_eV": 2.3, "band_gap_with_spin_orbit_eV": null}, "structure": {"cell": {"a": 4.169, "b": 16.046, "c": 10.808}, "sites": [["Fr", "4c", 0, 0.2589, 0.25], ["Cu", "4c", 0, 0.5336, 0.25], ["Pa", "4a", 0, 0, 0], ["Se", "4c", 0, 0.9458, 0.25], ["Se", "8f", 0, 0.3836, 0.5604]], "relaxed_in": "r²SCAN+rVV10", "starting_structure": "a guess, made by putting other elements into another crystal's structure, with its cell estimated from like compounds, by learned potentials and a fit to DFT's volumes"}, "ground_state": {"method": "r²SCAN+rVV10", "program": "dft", "energy_above_hull_meV_per_atom": 0, "band_gap_eV": 0.78, "band_gap_with_spin_orbit_eV": 0.63, "magnetic_order": "antiferromagnetic"}, "notes_on_the_results": {"notes": ["HSE06 with spin–orbit coupling isn't set up here for magnets. The change that the coupling makes in r²SCAN+rVV10 would leave a gap of 2.13 eV, but what it does to this partly filled shell there needn't hold in HSE06.", "The remaining notes are on the crystal's structure and ground state.", "The ground state's moments on protactinium are the spins alone, without the orbital moments that spin–orbit coupling brings. The real moments on protactinium, and their order, may be quite different, or they may vanish.", "The ground state's band edges weren't searched for again with spin–orbit coupling, so its gap with that may be too wide."]}, "run_times": {"this_property": ["HSE06 single point with band energies, 2 runs (24 atoms, 6 k-points, bands at 3 k-points, spin-polarised): 13 min each on 32 vCPUs (Intel Xeon).", "PBEsol+U single point, 2 runs (24 atoms, 4 k-points, spin-polarised): 52 s to 18 min each on 4 vCPUs (Intel Xeon).", "PBEsol+U search for the lowest filling of the orbitals (24 atoms, 4 k-points, spin-polarised, light settings): 7.3 min on 4 vCPUs (Intel Xeon).", "Together these used 16 vCPU-hours."]}}